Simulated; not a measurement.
{"formula": "Gd", "space_group": "P6_3/mmc", "property": "the elastic constants, and the bulk, shear and Young's moduli", "method": {"name": "small strains, starting from the crystal as relaxed in r²SCAN+D4", "program": "our DFT code", "run_in": "r²SCAN+D4", "as_run": ["Our DFT code strained the relaxed crystal, in r²SCAN+D4."], "in_general": "The cell is strained slightly along each independent direction, its atoms are relaxed, and the elastic constants are read from the stresses, in the ground state's own method and magnetic order. The moduli are Hill's means for a dense polycrystal at 0 K. They say how a perfect crystal gives at first, and nothing of when it yields or breaks. Our DFT code, VASP or ABINIT gives the forces and stresses, and our own scripts fit the constants to them. Outside our DFT code they also relax the atoms, and they correct VASP's stress for its cutoff."}, "notes": ["Our DFT code strained the relaxed crystal, in r²SCAN+D4."], "structure": {"cell": {"a": 3.627, "c": 5.886}, "sites": [["Gd", "2c", "1/3", "2/3", 0.25]], "relaxed_in": "r²SCAN+D4", "starting_structure": "a measured one from the Crystallography Open Database"}, "values": {"bulk_modulus_in_GPa": 38, "shear_modulus_in_GPa": 26, "Young's_modulus_in_GPa": 63}, "notes_on_the_results": {"notes": ["Elastic constants in GPa (atoms relaxed under strains of about 2%, x along a and y in the plane of a and b): C₁₁ = 76.9, C₁₂ = 26.6, C₁₃ = 14.8, C₃₃ = 79.3, C₄₄ = 23.2.", "A polycrystal, by Hill's mean: bulk modulus 38.4 GPa, shear modulus 25.8 GPa, Young's modulus 63.3 GPa, Poisson's ratio 0.23.", "A scan of these strained cells with the program dftd4 found no sharp step in D4."]}, "run_times": {"this_calculation": ["Our DFT code, r²SCAN+D4 relaxation in a fixed cell for the elastic constants, 5 runs (2 atoms, 7,406 k-points, spin-polarised): from 19 s (1 step) to 4.7 min (3 steps) on 16 vCPUs, summing to 8.6 min.", "dftd4, D4 dispersion coefficients under strain (2 atoms): 1 s on 4 vCPUs (AMD EPYC).", "Together these used 2.3 vCPU-hours."]}}